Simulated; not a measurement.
{"formula": "UO2(OH)2", "space_group": "Cmce", "property": "Seebeck coefficient against doping and temperature", "of": {"carriers": "electrons"}, "method": {"name": "Boltzmann equation at a constant relaxation time, on HSE06's bands with spin–orbit coupling, as our own script fitted them to its levels and r²SCAN's", "program": "The DFT code and BoltzTraP2 26.3.1", "known_error": "In our only tests with gaps over 1 eV in r²SCAN, on three oxides and TiCoSb, whose gaps reach 2.2 eV, it fell short of all 14 measured coefficients, typically by a third."}, "notes": ["BoltzTraP2 interpolated the bands from 90 k-points that symmetry leaves distinct, and misses further points near the edges by about 1 meV.", "Each mass is that of one parabolic band with as many electrons and the same conductivity or Seebeck coefficient.", "While one sign of carrier conducts, the coefficient depends on how the relaxation time changes with energy, and not on its length. The second set of values has scattering in proportion to the density of states, which in doped crystals missed measurements by more, nearly always falling short, and sometimes had the wrong sign.", "Doping only moves the Fermi level in the static crystal's bands, which is crude at 10²¹ per cm³. Phonon drag and polarons are left out, and whether the crystal can be so doped or so heated isn't calculated.", "The remaining notes are on the crystal's structure and ground state.", "Where empty 5f levels set the gap, that in r²SCAN+rVV10 can be far narrower than a hybrid functional's, and we haven't tested it against measurement.", "With spin–orbit coupling a gap in r²SCAN+rVV10 is usually too narrow, so it needn't be nearer the real one than the gap without."], "caution": "Some of these results are doubtful; see the notes after them.", "structure": {"cell": {"a": 4.211, "b": 10.221, "c": 6.83}, "sites": [["U", "4a", 0, 0, 0], ["O", "8f", 0, 0.0707, 0.3501], ["O", "8f", 0, 0.1618, 0.9004], ["H", "8f", 0, 0.1665, 0.3548]], "relaxed_in": "r²SCAN+rVV10", "starting_structure": "a calculated one from the Materials Project"}, "values": {"net_doping_per_cm3": [1e+18, 1e+19, 1e+20, 1e+21], "seebeck_coefficient_microvolt_per_K": {"300 K": [-728, -529, -331, -137], "600 K": [-790, -591, -393, -196], "900 K": [-831, -633, -435, -237]}, "seebeck_coefficient_with_scattering_by_density_of_states_microvolt_per_K": {"300 K": [-710, -512, -314, -121], "600 K": [-764, -566, -367, -167], "900 K": [-802, -603, -405, -205]}, "seebeck_coefficient_by_axis_microvolt_per_K": {"a": {"300 K": [-726, -528, -329, -133], "600 K": [-786, -587, -389, -192], "900 K": [-826, -627, -429, -231]}, "b": {"300 K": [-662, -464, -267, -84], "600 K": [-759, -561, -364, -179], "900 K": [-827, -629, -431, -240]}, "c": {"300 K": [-730, -532, -334, -140], "600 K": [-794, -595, -397, -200], "900 K": [-836, -638, -440, -242]}}, "conductivity_over_relaxation_time_1e18_per_ohm_m_s": {"300 K": [0.0055, 0.055, 0.55, 5.2], "600 K": [0.0039, 0.039, 0.39, 3.6], "900 K": [0.0025, 0.025, 0.25, 2.3]}, "conductivity_over_relaxation_time_by_axis_1e18_per_ohm_m_s": {"a": {"300 K": [0.0083, 0.083, 0.83, 7.7], "600 K": [0.0058, 0.058, 0.58, 5.2], "900 K": [0.0036, 0.036, 0.35, 3.3]}, "b": {"300 K": [3.7e-05, 0.00036, 0.0034, 0.022], "600 K": [1.7e-05, 0.00017, 0.0017, 0.014], "900 K": [1e-05, 0.0001, 0.001, 0.009]}, "c": {"300 K": [0.0082, 0.082, 0.81, 7.8], "600 K": [0.006, 0.06, 0.6, 5.5], "900 K": [0.0039, 0.039, 0.38, 3.6]}}, "fermi_level_above_the_conduction_band_bottom_eV": {"300 K": [-0.16, -0.1, -0.04, 0.03], "600 K": [-0.38, -0.26, -0.14, -0.01], "900 K": [-0.63, -0.45, -0.27, -0.08]}, "conductivity_mass_in_electron_masses": {"300 K": [5.1, 5.1, 5.1, 5.4], "600 K": [7.1, 7.1, 7.2, 7.9], "900 K": [11, 11, 11, 12]}, "seebeck_mass_in_electron_masses": {"300 K": [6.1, 6.1, 6.1, 5.4], "600 K": [5.0, 5.0, 4.9, 4.6], "900 K": [4.6, 4.6, 4.5, 4.4]}, "highest_power_factor_over_relaxation_time_1e10_W_per_m_K2_s": {"300 K": 10, "600 K": 14, "900 K": 13}, "doping_at_that_power_factor_per_cm3": {"300 K": 6e+20, "600 K": 1e+21, "900 K": 1e+21}, "seebeck_coefficient_at_that_power_factor_microvolt_per_K": {"300 K": -174, "600 K": -196, "900 K": -237}, "gap_of_these_bands_eV": 3.63}, "ground_state": {"method": "r²SCAN+rVV10", "program": "dft", "energy_above_hull_meV_per_atom": 0, "magnetic_order": "none"}, "notes_on_the_results": {"notes": ["The electrons are so heavy that they may hop rather than move in bands, which the calculation assumes.", "The bands are r²SCAN's, corrected by a fit to HSE06's own levels at 44 k-points. Near the edges the fit misses a point that is left out of it by about 6 meV, on average.", "The bands have a gap of 3.63 eV, against a gap of 1.93 eV in r²SCAN with spin–orbit coupling. HSE06 places f bands only roughly, so these results would be unreliable if the narrow f bands of U lay near a band edge, which this calculation doesn't tell.", "Within 0.3 eV of their bottom, the conduction bands have minima at the zone-boundary point k = (0, 1, 0) (one valley), at a point near k = (0.24, 0.86, 0) (2 valleys, 0.18 eV higher) and at a point near k = (0.2, 0.99, 0.5) (2 valleys, 0.28 eV higher). Here k is in the reciprocal axes of the conventional cell. Valleys with a barrier of under 15 meV between them count as one.", "The electrons are so heavy that their band is probably the f band of U, so these values are unreliable.", "The values without an axis are for grains of all orientations side by side. It can conduct under 5% as well along b as it does at best, so the coefficient there is of little use.", "The highest power factor is sought among the dopings of 10¹⁷ to 10²¹ per cm³ that give the coefficient the carriers' own sign, and leave the Fermi level within 0.5 eV of the gap. At 600 and 900 K it is still rising at one of those limits."]}, "run_times": {"this_property": ["r²SCAN single point, 2 runs (14 atoms): 9 s (72 k-points) and 20 s (300 k-points) on 4 vCPUs (AMD EPYC).", "r²SCAN single point with band energies, 2 runs (14 atoms, 72 k-points): 8 s (bands at 17 k-points) and 14 s (bands at 81 k-points) on 4 vCPUs (AMD EPYC).", "r²SCAN+SOC single point with band energies, 3 runs (14 atoms, 72 k-points): from 9 s (bands at 12 k-points) to 20 s (bands at 60 k-points) on 16 vCPUs (Intel Xeon), summing to 48 s.", "Gaussian-process model of a hybrid's correction to the bands, 3 runs: 1 to 2 s each on 4 vCPUs (AMD EPYC), summing to 4 s.", "HSE06+SOC single point with band energies, 2 runs (14 atoms, 45 k-points, light settings): 9.2 min (bands at 14 k-points) and 12 min (bands at 18 k-points) on 16 vCPUs (Intel Xeon).", "BoltzTraP2, band interpolation and Boltzmann transport (14 atoms, 10 bands, 90 irreducible k-points): 5 s on 4 vCPUs (AMD EPYC).", "BoltzTraP2, band interpolation and search for valleys (14 atoms, 10 bands, 90 irreducible k-points): 2 s on 4 vCPUs (AMD EPYC).", "Together these used 6.1 vCPU-hours."]}}